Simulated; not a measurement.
{"formula": "Cu6TaVSe8", "space_group": "P-4m2", "property": "electronic permittivity and Born charges", "method": {"name": "HSE06 perturbation theory, with the ions held, on the structure from r²SCAN", "program": "dft", "known_error": "In our tests of HSE06 on 19 crystals without moments, the electronic permittivity was typically 2% from the measured one, and at worst 35% too low."}, "notes": ["The indices and the reflectance, at normal incidence, hold well below the gap and above the vibrations, and the polarisability is by Clausius and Mossotti's relation. A single permittivity is a mean over directions, and the single index and the reflectance follow from the mean electronic permittivity. The principal indices are listed lowest first, and the birefringence is their spread.", "Tensors have x along a and y in the plane of a and b, and a Born tensor is that of the atom at its site's listed position, with a row for each direction of the field. An element's sites are numbered in the structure's order.", "The structure's stability wasn't tested in HSE06.", "The values leave out spin–orbit coupling.", "The remaining notes are on the crystal's structure and ground state.", "r²SCAN puts Cu's and Ag's filled d levels too high, so such a compound's gap is typically 0.6 to 1.1 eV too narrow, and can close."], "caution": "Some of these results are doubtful; see the notes after them.", "structure": {"cell": {"a": 7.95, "c": 5.623}, "sites": [["Cu", "1a", 0, 0, 0], ["Cu", "1b", 0.5, 0.5, 0], ["Cu", "4i", 0.2479, 0.2479, 0.5], ["Ta", "1c", 0.5, 0.5, 0.5], ["V", "1d", 0, 0, 0.5], ["Se", "4j", 0.2406, 0, 0.2583], ["Se", "4k", 0.2486, 0.5, 0.2498]], "relaxed_in": "r²SCAN", "starting_structure": "a calculated one from the Materials Project"}, "values": {"electronic_permittivity": 6.34, "refractive_index": 2.52, "principal_refractive_indices": [2.518, 2.518, 2.52], "birefringence": 0.002, "reflectance_below_the_gap": 0.186, "electronic_polarisability_Å3_per_formula_unit": 54.3, "electronic_permittivity_tensor": [[6.34, 0, 0], [0, 6.34, 0], [0, 0, 6.35]], "born_charges_e": [{"site": "Cu1", "mean": 0.2, "tensor": [[0.24, 0, 0], [0, 0.24, 0], [0, 0, 0.14]]}, {"site": "Cu2", "mean": 0.3, "tensor": [[0.37, 0, 0], [0, 0.37, 0], [0, 0, 0.18]]}, {"site": "Cu3", "mean": 0.26, "tensor": [[0.23, -0.07, 0.08], [-0.07, 0.23, -0.08], [0.07, -0.07, 0.3]]}, {"site": "Ta", "mean": 2.04, "tensor": [[2.06, 0, 0], [0, 2.06, 0], [0, 0, 2.02]]}, {"site": "V", "mean": 1.44, "tensor": [[1.43, 0, 0], [0, 1.43, 0], [0, 0, 1.46]]}, {"site": "Se1", "mean": -0.53, "tensor": [[-1.13, 0, 0.84], [0, 0.07, 0], [0.88, 0, -0.53]]}, {"site": "Se2", "mean": -0.72, "tensor": [[-1.2, 0, -0.69], [0, -0.25, 0], [-0.66, 0, -0.71]]}]}, "ground_state": {"method": "r²SCAN", "program": "dft", "energy_above_hull_meV_per_atom": 0, "magnetic_order": "none"}, "notes_on_the_results": {"notes": ["Where the gap without exact exchange is narrow or closed, as it is here, HSE06's electronic permittivity can be far off."]}, "run_times": {"this_property": ["HSE06 single point (16 atoms, 24 k-points): 33 s on 16 vCPUs (AMD EPYC).", "HSE06 DFPT permittivity and Born charges with their ground state (16 atoms, 24 k-points, further k-points of its own for the field's response): 2.6 min on 32 vCPUs (AMD EPYC).", "Together these used 94 vCPU-minutes."]}}